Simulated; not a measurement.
{"material": "amorphous SiO₂/largely crystalline HfO₂ with an oxide layer of 50% Mg and 50% V, at 3.6×10¹⁴ cations/cm²", "family": "thinner and thicker dipole layers between amorphous silica and largely crystalline hafnia", "design": {"dopant": "V", "codopant": "Mg", "share": 50, "cations": 4}, "added_cations_1e14_per_cm2": {"Mg": 1.81, "V": 1.81}, "method": "Learned potentials made this structure. NEP89 quenched the two films, and PET-MAD relaxed them, and then, with every mass set to 25 u, melted the middle of the stack at 5000 K, held it at 3200 K for 4.5 ps, cooled it to 1400 K in 9 ps and then to 100 K, and relaxed it. r²SCAN at 500 eV (PAW, Γ point, dipole correction) then relaxed it for up to 12 steps, towards 0.12 eV/Å. Atoms tagged 0 stayed where the potentials put them, and those tagged 2 moved as one body. The undoped stacks' and crystalline oxides' values were calculated beforehand in the DFT code, with the same PAW files. A threshold shift is the vacuum step of a blank, which is the same stack with a layer of HfO₂, less this stack's. The blank's layer has as many cations as this one. What HSE06 adds to the blank is taken from a blank with eight. No cell was tested for whether bonds still join the silica to the hafnia.", "check_against_measurements": "At this dose the method failed its check. With La, Al and Y, mean shifts from the blank were 0.165 V off, where predicting no shift gives 0.166, though the three came out in the measured order. From the stack with no layer, which wasn't the check's zero, they were 0.05 V off. The measured values were interpolated or scaled from other doses, and the other elements and quantities are unchecked at this one. Measured with Mg alone, in other stacks: −0.2 V (Ritzenthaler et al., ICICDT 2015) and −0.5 V (Sato et al., VLSI Symposium 2008), both at unknown doses. No measured shift was compared for V.", "limits": "There is no silicon channel, gate metal or fixed charge, and the layer was put at the interface by hand. The potentials have no explicit long-range electrostatics. PET-MAD's energies favour large dipoles more than r²SCAN's do, so it probably exaggerates differences between layers. The slab's free faces can set its gap. The melt's height is fixed by an assumed volume for each oxide, which the added thickness mostly repeats.", "note": "This is one small glass. Its step scatters from glass to glass by 0.6 to 1.2 V, depending on the layer, so only the mean of many is a prediction. A state's shares are as the DFT code divides it among the atoms, and another division would give other shares.", "zero_of_the_shifts": "The blank only adds HfO₂ to HfO₂, which should shift nothing, yet its vacuum step lies 0.21 ± 0.05 V from that of the stack with no layer, for an unknown cause. So the zero of these shifts is unsure by about that much, and those from the blank were mostly more negative than the measured ones. This layer's mean shift is negative from the blank and positive from the stack with no layer, so the calculation doesn't show which way it moves a threshold.", "threshold_shift_of_all_cells_V": {"mean": -0.188, "standard_error": 0.069, "cells": 125, "mean_from_the_stack_with_no_layer": 0.022}, "r2SCAN": {"vacuum_step_hafnia_less_silica_eV": -0.494, "slab_gap_eV": 1.136, "highest_filled_state_shares": {"Si": 0.0, "O": 0.96, "Hf": 0.04, "V": 0.0, "Mg": 0.0}, "lowest_empty_state_shares": {"Si": 0.0, "O": 0.24, "Hf": 0.03, "V": 0.73, "Mg": 0.0}, "threshold_shift_V": -0.437, "largest_force_left_eV_per_angstrom": 0.108, "dopants": {"Mg": {"effective_coordination_number": 3.96, "oxygen_bond_angstrom": 1.978, "share_of_its_oxygens_on_Si": 0.25, "share_of_its_oxygens_on_Hf": 0.75}, "V": {"effective_coordination_number": 3.86, "oxygen_bond_angstrom": 1.719, "share_of_its_oxygens_on_Si": 0.12, "share_of_its_oxygens_on_Hf": 0.75}}, "Si_O_Si_bridges": 44, "oxygens_on_one_Si": 8, "O_O_bonds": 0}, "structure_from_the_learned_potentials": {"cell_angstrom": [10.5, 10.5, 28.0], "elements": "Si O Si O O Si Si O Si O O O O Si O Si O O O O Si O Si O O Si Si Si O O O O Si O O Si O O O Si O O O Si O Si O O O O O O O Si Si O O O O O O O Si Si Si O Si O O Si O O O Hf O O O Hf Hf O Hf O O O O O O O O O O Hf O O O Hf O O O Hf O O O O O Hf O O O Hf O Hf O Hf Hf O Hf O O O O O Hf Hf O Hf Hf O O O Hf O Hf Hf O O Hf O O O Hf O Hf Hf O V O O O O Mg O O Mg V", "tags": "00001100011011111111101000011110101011010100110101001100111000000000110012211121221212212221111111212211222122122122121112221111221221122122211111111111111", "positions_angstrom": [[4.75, 7.036, 8.792], [2.42, 5.132, 6.046], [0.911, 1.338, 6.311], [9.968, 1.146, 5.542], [8.167, 0.449, 12.074], [7.268, 5.569, 9.435], [4.015, 5.354, 6.424], [6.361, 6.863, 9.002], [9.177, 10.267, 5.975], [9.99, 7.974, 9.651], [5.515, 0.853, 11.976], [8.077, 5.046, 8.145], [2.503, 3.381, 13.238], [4.174, 0.603, 11.091], [4.718, 3.566, 12.051], [9.56, 8.145, 11.209], [2.665, 4.258, 10.623], [10.328, 6.796, 11.87], [4.527, 0.717, 9.516], [2.02, 8.78, 9.72], [1.549, 4.703, 9.551], [4.184, 5.686, 8.033], [3.021, 8.324, 10.914], [8.884, 2.545, 8.257], [4.571, 6.675, 5.636], [6.017, 2.934, 6.399], [1.333, 4.062, 6.64], [6.98, 1.338, 11.497], [2.234, 7.597, 12.117], [6.187, 4.559, 10.127], [3.662, 9.653, 11.529], [9.097, 10.41, 7.615], [0.02, 1.435, 14.237], [2.568, 8.235, 5.655], [3.021, 1.694, 11.359], [8.727, 3.839, 7.284], [10.339, 9.469, 11.797], [7.039, 1.236, 9.877], [7.56, 3.459, 6.194], [9.742, 5.302, 11.429], [10.188, 4.301, 6.646], [9.098, 1.07, 14.93], [1.618, 2.688, 5.805], [0.97, 7.788, 9.008], [1.553, 6.284, 9.191], [9.728, 0.468, 11.626], [4.386, 8.223, 7.732], [10.426, 1.539, 12.609], [6.209, 0.022, 7.651], [9.85, 0.871, 10.07], [0.701, 8.116, 7.473], [10.209, 9.089, 5.454], [0.139, 4.471, 10.359], [3.153, 3.253, 11.782], [6.171, 10.5, 6.021], [0.667, 1.459, 7.911], [8.363, 5.66, 10.649], [7.205, 2.884, 11.938], [4.133, 7.336, 10.258], [5.818, 1.536, 5.559], [7.659, 10.104, 5.445], [1.819, 3.884, 8.161], [4.148, 8.184, 6.109], [5.887, 1.155, 8.76], [1.2, 8.951, 6.169], [4.926, 4.071, 6.006], [9.696, 1.158, 8.501], [5.078, 9.391, 5.52], [9.585, 4.62, 12.881], [6.177, 4.119, 11.684], [1.77, 10.483, 6.181], [5.759, 2.565, 7.97], [5.566, 3.018, 15.418], [4.396, 2.575, 22.131], [0.396, 9.579, 20.542], [7.332, 3.949, 18.82], [10.129, 6.087, 16.359], [8.849, 7.777, 15.921], [7.062, 7.825, 21.028], [4.691, 10.269, 15.045], [4.398, 6.074, 22.13], [3.253, 0.826, 22.553], [9.747, 9.318, 16.882], [5.695, 7.824, 22.5], [2.539, 4.266, 16.235], [0.398, 6.077, 20.542], [5.646, 9.578, 20.544], [8.148, 7.164, 17.686], [0.443, 4.325, 22.497], [8.172, 2.575, 20.739], [8.174, 6.076, 20.737], [2.431, 2.692, 17.91], [6.22, 5.074, 16.854], [4.262, 2.832, 18.266], [7.587, 6.653, 14.754], [6.433, 4.888, 14.873], [1.127, 0.3, 14.496], [1.742, 1.021, 18.869], [8.502, 4.326, 22.55], [0.804, 5.988, 18.318], [5.643, 2.577, 20.544], [3.254, 7.826, 22.552], [2.097, 9.578, 17.15], [0.918, 7.895, 18.939], [0.393, 2.574, 20.54], [9.647, 2.574, 22.127], [3.251, 4.326, 22.555], [7.32, 9.27, 15.779], [5.693, 4.324, 22.5], [9.65, 9.574, 22.131], [6.94, 1.354, 17.5], [9.647, 6.074, 22.128], [0.446, 0.826, 22.499], [8.212, 5.235, 17.5], [1.811, 4.326, 21.026], [2.924, 9.576, 20.74], [3.562, 3.278, 14.915], [5.646, 6.075, 20.543], [4.73, 7.7, 15.923], [2.366, 8.19, 14.68], [1.832, 4.322, 18.915], [8.504, 0.827, 22.555], [4.398, 9.576, 22.129], [7.061, 0.826, 21.029], [6.534, 5.262, 12.764], [0.587, 9.831, 18.374], [10.142, 4.622, 14.776], [2.92, 1.692, 16.08], [2.921, 2.576, 20.742], [2.925, 6.074, 20.74], [5.992, 3.066, 17.525], [5.694, 0.827, 22.502], [1.81, 0.825, 21.025], [2.694, 10.235, 15.5], [2.456, 6.557, 17.402], [8.173, 9.576, 20.746], [1.812, 7.826, 21.026], [5.73, 8.382, 13.515], [8.504, 7.823, 22.554], [0.445, 7.827, 22.498], [7.06, 4.326, 21.026], [9.848, 4.45, 18.323], [3.119, 6.406, 15.656], [8.43, 0.412, 16.629], [8.352, 4.194, 15.63], [5.658, 8.868, 15.079], [10.216, 7.989, 14.234], [4.421, 5.206, 14.636], [8.042, 8.16, 11.564], [1.398, 5.908, 14.262], [9.449, 2.708, 19.084], [9.646, 1.0, 18.134], [0.409, 2.86, 14.932], [7.088, 7.165, 12.82], [1.191, 7.48, 13.589]]}, "structure_after_r2SCAN": {"cell_angstrom": [10.5, 10.5, 28.0], "elements": "Si O Si O O Si Si O Si O O O O Si O Si O O O O Si O Si O O Si Si Si O O O O Si O O Si O O O Si O O O Si O Si O O O O O O O Si Si O O O O O O O Si Si Si O Si O O Si O O O Hf O O O Hf Hf O Hf O O O O O O O O O O Hf O O O Hf O O O Hf O O O O O Hf O O O Hf O Hf O Hf Hf O Hf O O O O O Hf Hf O Hf Hf O O O Hf O Hf Hf O O Hf O O O Hf O Hf Hf O V O O O O Mg O O Mg V", "tags": "00001100011011111111101000011110101011010100110101001100111000000000110012211121221212212221111111212211222122122122121112221111221221122122211111111111111", "positions_angstrom": [[4.75, 7.036, 8.792], [2.42, 5.132, 6.046], [0.911, 1.338, 6.311], [9.968, 1.146, 5.542], [8.161, 0.452, 12.073], [7.274, 5.575, 9.436], [4.015, 5.354, 6.424], [6.361, 6.863, 9.002], [9.177, 10.267, 5.975], [9.995, 7.983, 9.649], [5.513, 0.866, 11.968], [8.077, 5.046, 8.145], [2.491, 3.426, 13.219], [4.173, 0.617, 11.083], [4.727, 3.592, 12.062], [9.561, 8.158, 11.205], [2.7, 4.278, 10.6], [10.335, 6.816, 11.868], [4.524, 0.728, 9.508], [2.021, 8.782, 9.712], [1.56, 4.71, 9.549], [4.184, 5.686, 8.033], [3.02, 8.334, 10.91], [8.884, 2.545, 8.257], [4.571, 6.675, 5.636], [6.017, 2.934, 6.399], [1.333, 4.062, 6.64], [6.98, 1.348, 11.496], [2.245, 7.608, 12.12], [6.198, 4.565, 10.129], [3.658, 9.669, 11.514], [9.097, 10.41, 7.615], [-0.004, 1.494, 14.233], [2.568, 8.235, 5.655], [3.038, 1.72, 11.366], [8.727, 3.839, 7.284], [10.337, 9.485, 11.795], [7.037, 1.244, 9.876], [7.56, 3.459, 6.194], [9.751, 5.322, 11.43], [10.188, 4.301, 6.646], [9.075, 1.147, 14.935], [1.618, 2.688, 5.805], [0.97, 7.788, 9.008], [1.554, 6.286, 9.176], [9.722, 0.481, 11.628], [4.386, 8.223, 7.732], [10.404, 1.57, 12.602], [6.209, 0.022, 7.651], [9.843, 0.877, 10.07], [0.701, 8.116, 7.473], [10.209, 9.089, 5.454], [0.162, 4.483, 10.376], [3.165, 3.282, 11.776], [6.171, 10.5, 6.021], [0.667, 1.459, 7.911], [8.382, 5.671, 10.63], [7.206, 2.894, 11.937], [4.13, 7.341, 10.254], [5.818, 1.536, 5.559], [7.659, 10.104, 5.445], [1.819, 3.884, 8.161], [4.148, 8.184, 6.109], [5.887, 1.155, 8.76], [1.2, 8.951, 6.169], [4.926, 4.071, 6.006], [9.696, 1.158, 8.501], [5.078, 9.391, 5.52], [9.574, 4.647, 12.882], [6.189, 4.137, 11.688], [1.77, 10.483, 6.181], [5.759, 2.565, 7.97], [5.55, 3.083, 15.418], [4.366, 2.714, 22.117], [0.366, 9.717, 20.528], [7.294, 4.054, 18.811], [10.101, 6.158, 16.322], [8.852, 7.855, 15.924], [7.032, 7.963, 21.014], [4.671, 10.298, 15.079], [4.368, 6.212, 22.116], [3.223, 0.964, 22.538], [9.734, 9.416, 16.858], [5.665, 7.962, 22.486], [2.533, 4.349, 16.215], [0.368, 6.216, 20.528], [5.616, 9.716, 20.53], [8.184, 7.24, 17.694], [0.413, 4.463, 22.483], [8.142, 2.713, 20.725], [8.144, 6.214, 20.723], [2.396, 2.806, 17.893], [6.2, 5.153, 16.835], [4.227, 2.89, 18.245], [7.589, 6.714, 14.762], [6.42, 4.94, 14.866], [1.1, 0.358, 14.495], [1.689, 1.151, 18.846], [8.472, 4.464, 22.536], [0.758, 6.1, 18.318], [5.613, 2.715, 20.53], [3.224, 7.964, 22.538], [2.086, 9.689, 17.157], [0.892, 8.013, 18.914], [0.363, 2.712, 20.525], [9.618, 2.712, 22.113], [3.222, 4.464, 22.541], [7.301, 9.336, 15.791], [5.664, 4.463, 22.486], [9.62, 9.713, 22.116], [6.906, 1.434, 17.511], [9.617, 6.212, 22.113], [0.416, 0.965, 22.485], [8.185, 5.308, 17.478], [1.781, 4.464, 21.012], [2.894, 9.715, 20.726], [3.553, 3.354, 14.9], [5.616, 6.213, 20.529], [4.762, 7.721, 15.932], [2.373, 8.26, 14.671], [1.821, 4.45, 18.892], [8.474, 0.966, 22.54], [4.368, 9.714, 22.115], [7.031, 0.964, 21.015], [6.549, 5.294, 12.752], [0.556, 9.943, 18.367], [10.124, 4.686, 14.776], [2.89, 1.778, 16.061], [2.891, 2.715, 20.727], [2.895, 6.213, 20.726], [5.962, 3.141, 17.535], [5.664, 0.965, 22.487], [1.78, 0.963, 21.011], [2.671, 10.327, 15.513], [2.386, 6.653, 17.358], [8.143, 9.714, 20.732], [1.783, 7.964, 21.012], [5.743, 8.437, 13.524], [8.474, 7.961, 22.54], [0.415, 7.965, 22.484], [7.03, 4.464, 21.012], [9.824, 4.533, 18.303], [3.119, 6.477, 15.655], [8.393, 0.491, 16.636], [8.33, 4.244, 15.611], [5.657, 8.913, 15.092], [10.226, 8.051, 14.221], [4.41, 5.268, 14.608], [8.041, 8.168, 11.547], [1.392, 5.96, 14.257], [9.425, 2.802, 19.087], [9.59, 1.084, 18.141], [0.397, 2.925, 14.913], [7.086, 7.21, 12.833], [1.2, 7.535, 13.598]]}, "run_times": ["melt and quench of 2 cells with the learned potential PET-MAD, 64 runs (155 atoms): 1,816 to 5,618 s each on 4 vCPUs (AMD EPYC, Intel Xeon).", "r²SCAN relaxation, 128 runs (155 atoms): 90 to 798 s each on 16 vCPUs (AMD EPYC, Intel Xeon).", "HSE06 single point, 4 runs (155 atoms): 434 to 780 s each on 16 vCPUs (AMD EPYC)."]}